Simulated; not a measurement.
{"formula": "In2Sn3Bi2", "space_group": "Pnnm", "property": "optical response and colour of a metal", "method": {"name": "r²SCAN+rVV10", "program": "dft", "known_error": "In our tests on 21 metals, its reflectance near 633 nm missed the measured one by 4 percentage points in the median, but by 19 to 28 in copper, TiN and AuAl₂, and in an earlier test by 38 in VN."}, "notes": ["The spectrum is that of independent particles, without local fields or spin–orbit coupling. The free electrons' damping isn't calculated, but taken as 0.1 eV. The transitions between bands are smeared by 0.1 eV, and their lifetimes, which would smooth peaks and dips, are left out.", "A reflectance is a flat surface's at normal incidence, and the colour is that of its mirror reflection in daylight. They and ε are means over polarisations. The film is free-standing and has that mean ε, and the sunlight is AM1.5G. The sphere is far smaller than the wavelength, and a value for a range is a mean over photon energy.", "The lowest plasmon is taken as the first energy at which ε₁ rises through zero with an ε₂ under 2, or under 5 if that zero is sharp. The strongest peak of energy loss can lie far higher. Over 8 eV ε₁ often grazes zero, so the plasmon can be many eV wide, and another zero could have counted. Its energy hasn't been tested against measurement."], "structure": {"cell": {"a": 6.618, "b": 10.668, "c": 5.667}, "sites": [["In", "4g", 0.1807, 0.2711, 0], ["Sn", "2a", 0, 0, 0], ["Sn", "4g", 0.4115, 0.8629, 0], ["Bi", "4g", 0.2836, 0.578, 0]], "relaxed_in": "r²SCAN+rVV10", "starting_structure": "a calculated one from the Alexandria database"}, "values": {"unscreened_plasma_energy_of_free_electrons_eV": 5.25, "least_unscreened_plasma_energy_over_polarisations_eV": 4.08, "polarisation_of_plasmon_and_onset": "along c", "lowest_plasmon_eV": 13.22, "interband_onset_eV": null, "reflectance_percent": {"450 nm": 82, "550 nm": 83, "633 nm": 83, "650 nm": 84}, "permittivity_at_633_nm": {"ε1": -35, "ε2": 25}, "interband_ε2": {"0.5 eV": 219, "0.75 eV": 138, "1 eV": 98, "1.25 eV": 74, "1.5 eV": 49, "2 eV": 24, "3 eV": 8.4, "5 eV": 3.0}, "plasmonic_quality_−ε1/ε2_at_633_nm": 1.4, "colour_CIELAB": {"L*": 93, "a*": 0, "b*": 1, "C*": 1}, "sunlight_absorbed_by_an_opaque_piece_percent": 17, "daylight_through_a_10_nm_film_percent": 13, "width_of_hyperbolic_range_eV": 0.0, "absorption_of_a_small_sphere_in_water_um2_per_um3": {"400 to 700 nm": 6.2, "700 to 1350 nm": 1.4}, "mean_interband_ε2_from_800_to_2500_nm": 107}, "ground_state": {"method": "r²SCAN+rVV10", "program": "dft", "energy_above_hull_meV_per_atom": 138, "magnetic_order": "none"}, "notes_on_the_results": {"notes": ["The free electrons' plasma energy is 5.25 eV (4.1 along a, 4.9 along b and 6.5 along c). The plasmon is given for light polarised along c, where the crystal conducts best. With the transitions between bands, the lowest plasmon lies at 13.22 eV, where that polarisation's ε₁ rises through zero and ε₂, with the free electrons' part, is 0.34.", "For light polarised along c, the ε₂ of the transitions between bands is already over 1 at 0.3 eV, the lowest energy that is looked at, so no onset is given. A clear window, in which it stays under 1 just above the plasmon, is looked for only where the plasmon lies under 5 eV.", "At 633 nm, depending on the polarisation, it reflects 79% along a, 86% along b and 85% along c, a contrast of 7 points.", "The absorption of a small sphere of it in water has no strong, clear peak between 0.5 and 5 eV, but rises to 102 μm² per μm³ by 5 eV. The sphere's plasmon needs ε₁ near −3.5 and a small ε₂.", "The remaining notes are on the crystal's structure and ground state.", "The crystal's relaxation began in space group P2_1/c with 14 atoms in the primitive cell, and ended within 0.03 Å of the higher symmetry of space group Pnnm."]}, "run_times": {"this_property": ["r²SCAN+rVV10 single point with independent-particle optics (14 atoms, 150 k-points, 75-point k-mesh for the optics, 211 bands, k·p interpolation between the k-points): 3.3 min on 4 vCPUs (Intel Xeon 6975P-C)."]}}